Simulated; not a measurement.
{"formula": "ZnGa2Te4", "space_group": "I-4", "property": "surface energy and band edges", "of": {"face": "(1 1 0)", "terminations": ["half a plane of GaTe2, with Te at 1.98 Å beneath it as cut", "half a plane of GaTe2, with Te at 1.98 Å beneath it as cut"]}, "method": {"name": "r²SCAN+rVV10 on a slab", "program": "dft"}, "notes": ["The cut leaves half of one plane on each side, and a face that ends in a whole plane can have very different values.", "The cut breaks 4.0 Ga–Te (2.63 Å) and 2.0 Zn–Te (2.65 Å) bonds per nm², for the two new faces together.", "The slab's two sides end in the same planes, but their atoms may lie differently, so its energy and stress are their means, and any pair of numbers has one for each.", "The slab is bare and stoichiometric. A learned potential (PET-OMat) chose its cut.", "The values leave out spin–orbit coupling.", "The remaining notes are on the crystal's structure and ground state.", "The gap in r²SCAN+rVV10 is typically 20 to 30% too narrow, by our tests.", "With spin–orbit coupling a gap in r²SCAN+rVV10 is usually too narrow, so it needn't be nearer the real one than the gap without."], "caution": "Some of these results are doubtful; see the notes after them.", "structure": {"cell": {"a": 5.971, "c": 11.811}, "sites": [["Zn", "2a", 0, 0, 0], ["Ga", "2b", 0, 0, 0.5], ["Ga", "2c", 0, 0.5, 0.25], ["Te", "8g", 0.2327, 0.2645, 0.6335]], "relaxed_in": "r²SCAN+rVV10", "starting_structure": "a calculated one from the Materials Project", "slab": {"atoms": 84, "thickness_A": 25.3, "surface_cell": {"a": 7.26, "b": 13.98, "gamma": 100.6}}}, "values": {"mean_surface_energy_J_per_m2": null, "ionisation_energy_eV": null, "electron_affinity_eV": null}, "ground_state": {"method": "r²SCAN+rVV10", "program": "dft", "energy_above_hull_meV_per_atom": 0, "magnetic_order": "none"}, "notes_on_the_results": {"notes": ["As cut, the slab has an electric field inside, from a polar cut or from charge that passes between its sides, and it wasn't relaxed. Another termination of this face needn't have one. Such a field tilts a slab's levels, and makes its energy depend on its thickness. So its figures are unreliable, and none is given as a value."], "on_the_method": {"known_error": "None applies, since it gives no value."}}, "run_times": {"this_property": ["The learned potential PET-OMat, first guess at the structure, which DFT may not use (7 atoms): 9 s on 4 vCPUs (AMD EPYC).", "The learned potential PET-OMat, screening and relaxations of candidate slabs, 5 runs (at most 128 atoms): from 45 s (1 face) to 3.5 min (14 faces) on 16 vCPUs, summing to 7.1 min.", "r²SCAN+rVV10 single point, 31 runs: from 8 s (14 atoms, 40 k-points) to 7.0 min (84 atoms, 32 k-points, cell with vacuum) on 16 vCPUs (AMD EPYC), summing to 38 min.", "r²SCAN+rVV10 single point, 4 runs: from 11 s (7 atoms, 54 k-points) to 18 s (14 atoms, 36 k-points) on 4 vCPUs (AMD EPYC), summing to 58 s.", "r²SCAN+rVV10 single point, 3 runs (7 atoms): from 8 s (64 k-points) to 1.7 min (1,024 k-points) on 4 vCPUs, summing to 2.0 min.", "r²SCAN+rVV10 single point (14 atoms, 36 k-points): 9 s on 16 vCPUs (Intel Xeon).", "r²SCAN+rVV10 relaxation in a fixed cell, 6 runs (cell with vacuum): from 32 s (28 atoms, 6 k-points, 5 steps) to 2.0 min (84 atoms, 4 k-points, 6 steps) on 16 vCPUs (AMD EPYC), summing to 7.8 min.", "r²SCAN+rVV10 single point with band energies, 3 runs (cell with vacuum): from 90 s (42 atoms, 8 k-points, bands at 18 k-points) to 2.9 min (84 atoms, 6 k-points, bands at 14 k-points) on 16 vCPUs (AMD EPYC), summing to 6.7 min.", "r²SCAN+rVV10 single point with band energies, 2 runs (7 atoms, bands at 1 k-point): 8 s (32 k-points) and 9 s (75 k-points) on 4 vCPUs (AMD EPYC).", "HSE06 single point with band energies (7 atoms, 75 k-points, bands at 4 k-points): 24 s on 16 vCPUs (AMD EPYC).", "HSE06 single point, 3 runs (cell with vacuum): from 1.7 min (28 atoms, 6 k-points) to 3.7 min (56 atoms, 4 k-points) on 16 vCPUs (AMD EPYC), summing to 9.0 min.", "Together these used 19 vCPU-hours.", "These runs were for 10 cuts of its faces together."]}}